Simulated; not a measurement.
{"formula": "Ba2PdZn4Si3", "space_group": "P-4m2", "property": "orbital make-up of the electronic states", "method": {"name": "r²SCAN, with Löwdin's projections of the states", "program": "our DFT code", "known_error": "In our tests on 61 crystals, our DFT code and VASP agreed within 0.05 eV on a centre and 1 point on a share nine times in ten, but another choice of orbitals often changes a share by 10 to 60% of itself, and typically moves a centre by 0.1 eV, or by 0.3 for an early metal's d and 0.7 for a metal's p."}, "notes": ["Our DFT code projects the states on free atoms' orbitals, made orthogonal by Löwdin's method, and our own script averages over energy, so counts and shares are approximate.", "A shell's centre is the mean energy of the middle 80% of its filled states, over all its element's atoms, and its marks are the means around their 10% and 90% points. Its count includes its share of the bonds, so a formally empty shell has one too.", "In our tests against measurement (in arXiv:1505.05245 and arXiv:2007.11150), r²SCAN put the d states of Zn and Cd 1.6 to 3.2 eV too high.", "Energies are from the Fermi level, and states are counted down to −12 eV, or −17 for Ba 5p, Zn 3d and Si 3p. A shell may have gaps between its marks, so its centre is a mean and needn't be a level. Weight in a distant band can pull a mark far out, and the centre too.", "Densities of states are of both spins, and are converged to about 5%, except beside narrow peaks and in dips. Those at the Fermi level are averaged over about 0.1 eV, so beside a steep edge they take in its tail.", "The rest of the states lies in shells that aren't named, such as most elements' outer s, or in no orbital, as between the atoms. Most metals' empty p shells aren't projected on, so their neighbours' counts and shares take in part of that weight.", "The empty d shell of Ba is projected on for the shares, and not for the counts.", "The d shell of Ba is wide enough to take in part of the neighbours' states, so its weight at the Fermi level can be too high.", "These states are calculated without spin–orbit coupling, which would split Ba 5p."], "values": {"filled_shells": {"Ba 5p": {"electrons_per_atom": 6.0, "centre_eV": -13.34, "lower_mark_eV": -13.5, "upper_mark_eV": -12.0}, "Pd 4d": {"electrons_per_atom": 9.6, "centre_eV": -2.86, "lower_mark_eV": -4.3, "upper_mark_eV": -1.7}, "Zn 3d": {"electrons_per_atom": 10.0, "centre_eV": -7.45, "lower_mark_eV": -7.7, "upper_mark_eV": -7.1}, "Si 3p": {"electrons_per_atom": 4.0, "centre_eV": -2.45, "lower_mark_eV": -6.1, "upper_mark_eV": -0.6}}, "states_at_the_fermi_level_per_eV_per_atom": 0.24, "mean_states_per_eV_per_atom_in_ranges_from_the_fermi_level": {"−1.5 to 0 eV": 0.43, "−0.3 to 0 eV": 0.27, "0 to 0.3 eV": 0.2, "0 to 1.5 eV": 0.28}, "shares_at_the_fermi_level_percent": {"Si 3p": 48, "Ba 5d": 22, "Pd 4d": 7, "Zn 3d": 2, "the rest": 21}, "states_at_the_fermi_level_per_eV_per_atom_of_its_element": {"Ba 5d": 0.26, "Pd 4d": 0.17, "Zn 3d": 0.012, "Si 3p": 0.38}}, "structure": {"cell": {"a": 4.446, "c": 10.377}, "sites": [["Ba", "2g", 0, 0.5, 0.2498], ["Pd", "1a", 0, 0, 0], ["Zn", "1c", 0.5, 0.5, 0.5], ["Zn", "1d", 0, 0, 0.5], ["Zn", "2g", 0, 0.5, 0.8776], ["Si", "1b", 0.5, 0.5, 0], ["Si", "2g", 0, 0.5, 0.6295]], "relaxed_in": "r²SCAN", "starting_structure": "a calculated one from the Alexandria database"}, "ground_state": {"method": "r²SCAN", "program": "our DFT code", "energy_above_hull_meV_per_atom": 76, "magnetic_order": "none"}, "notes_on_the_results": {"notes": ["Within 1.5 eV of the Fermi level the density of states, per eV and atom and averaged over about 0.1 eV, is highest (0.72) at the lower end of that range. Within 1.5 eV of the Fermi level it is lowest (0.16) at the upper end of that range."]}, "run_times": {"this_property": ["Our DFT code, r²SCAN single point with density of states, 2 runs (10 atoms, 256 k-points, 1,575-point k-mesh for the density of states): 28 to 31 s each on 16 vCPUs (AMD EPYC).", "Of these, the runs added for the analysis of the shells (methods run: r²SCAN) used 8.3 vCPU-minutes.", "Of these, the runs added for the analysis of the Fermi level (methods run: r²SCAN) used 7.5 vCPU-minutes.", "A calculation may also rest on runs that weren't added for it."]}}